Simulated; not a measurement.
{"material": "amorphous Si₆₄B₂₆La₁₀ oxide", "nominal_atomic_percent": {"B": 9.22, "La": 3.55, "O": 64.54, "Si": 22.7}, "how_its_cells_were_made": "The learned potential PET-MAD-S 1.6 cooled 6 melts of about 100 atoms (starting temperature 4200 to 4500 K) at 120 K/ps, with its pressure corrected to DFT's, to 45% of their starting temperature, and then to 300 K in a few ps. VASP, in r²SCAN+rVV10 without spin, then relaxed each glass's atoms and volume at 0 K. Springs kept the hot anions from pairing. So fast a quench leaves more disorder than a real glass has, and the composition may really crystallise or unmix.", "cell": "Number 1 of 6. One cell's values scatter about the glass's.", "atoms_in_the_cell": {"B": 9, "La": 3, "O": 64, "Si": 23}, "structure": {"method": "A learned potential's quench, last relaxed in r²SCAN+rVV10 by our DFT code.", "cubic_cell_side_angstrom": 11.214, "positions_angstrom": {"B": [[2.02, 0.59, 11.04], [8.28, 1.31, 0.45], [8.35, 2.26, 6.67], [0.49, 4.86, 9.17], [7.06, 10.88, 2.08], [10.56, 8.17, 7.04], [6.06, 4.88, 0.65], [5.76, 9.52, 6.94], [0.99, 9.51, 10.87]], "La": [[2.6, 6.8, 0.07], [5.0, 6.47, 3.31], [7.34, 2.89, 3.42]], "O": [[11.15, 8.03, 8.25], [3.27, 1.67, 5.32], [11.0, 8.16, 3.13], [2.54, 7.41, 7.85], [4.82, 1.37, 7.52], [2.35, 2.32, 7.7], [4.74, 8.65, 7.2], [1.41, 1.55, 3.48], [6.89, 9.71, 1.4], [2.79, 1.31, 0.71], [0.63, 3.49, 9.36], [1.69, 9.79, 7.4], [7.95, 2.55, 0.0], [4.19, 3.72, 6.44], [9.54, 9.38, 1.1], [1.17, 10.59, 4.91], [2.72, 10.66, 2.8], [9.96, 5.94, 2.23], [4.69, 10.76, 1.16], [4.65, 7.96, 1.14], [2.59, 3.85, 3.8], [5.68, 9.32, 10.36], [5.89, 10.17, 5.75], [2.74, 8.44, 5.4], [0.09, 10.63, 2.49], [8.68, 5.1, 6.6], [9.29, 0.58, 11.16], [8.27, 9.78, 9.95], [4.12, 5.17, 8.66], [5.72, 8.5, 3.72], [10.97, 9.95, 10.25], [4.03, 1.71, 2.86], [7.44, 1.91, 7.67], [6.68, 9.74, 7.91], [0.79, 8.55, 0.79], [6.75, 11.01, 3.41], [9.41, 6.81, 4.62], [8.03, 2.16, 5.38], [9.34, 3.38, 2.57], [2.71, 5.96, 2.31], [0.12, 8.4, 5.91], [6.23, 5.14, 7.26], [0.67, 4.23, 1.91], [4.13, 6.3, 6.13], [9.57, 2.79, 7.13], [9.22, 8.13, 6.91], [8.12, 9.2, 4.67], [0.67, 5.79, 4.01], [10.79, 5.14, 8.15], [1.19, 5.75, 9.89], [7.51, 0.86, 1.53], [7.22, 4.99, 11.15], [1.79, 10.54, 0.19], [3.16, 3.22, 10.05], [6.37, 0.5, 9.56], [1.57, 1.12, 9.87], [7.14, 7.08, 5.81], [4.84, 4.89, 11.13], [9.85, 4.37, 0.16], [8.57, 4.17, 9.11], [5.69, 3.05, 9.33], [6.01, 4.81, 1.99], [1.85, 8.74, 9.93], [6.66, 4.83, 4.66]], "Si": [[6.58, 9.67, 4.37], [1.47, 8.51, 8.4], [6.1, 1.7, 8.49], [8.52, 7.86, 5.47], [10.58, 6.66, 3.54], [10.25, 4.4, 1.74], [1.65, 4.94, 3.0], [5.41, 9.33, 0.76], [9.47, 4.28, 7.77], [4.64, 5.09, 7.13], [3.58, 0.46, 1.85], [1.91, 2.55, 9.24], [2.83, 2.24, 3.87], [4.5, 4.04, 9.78], [1.3, 11.15, 3.41], [3.66, 2.22, 6.77], [10.95, 9.16, 1.88], [9.52, 10.19, 10.89], [1.43, 9.34, 5.84], [3.56, 7.74, 6.63], [8.43, 4.01, 10.69], [6.76, 10.13, 9.47], [7.23, 5.46, 6.03]]}}, "density": {"method": "The volume that VASP's r²SCAN+rVV10 gave after the learned potential's quench.", "known_error": "It was 4% from the measured density (root mean square) in 45 oxide glasses and dense films.", "g_per_cm3": 2.57}, "thermal_conductivity": {"method": "Calculated by the harmonic theory of Allen and Feldman, in r²SCAN+rVV10 without spin, by our plane-wave PAW DFT code. That relaxed the cell's atoms again at its volume, to 0.003 eV/Å, and found its force constants by perturbation theory, at 500 eV and Γ. They were interpolated to 4×4×4 wavevectors, with the long-ranged forces of the Born charges. A mode's diffusivity sums its couplings to the others by the heat flux, and we gave that sum's delta function a Gaussian's standard deviation of 1.6 meV, which is four spacings of the lower half of the modes. The modes have Bose–Einstein statistics, and the structure is frozen at every temperature. Anharmonicity, the long free paths of sound waves, any electrons' heat and a film's interfaces are left out.", "known_error": "It usually reads low, and it failed its check on films. For about 55 bulk oxide glasses at room temperature, it gave a median 0.8 of the measured value, and 0.65 to 1.1 for eight in ten. About a quarter of those were measured as diffusivities, which we multiplied by our own heat capacities. For 19 oxide and nitride films the median was 0.8 too, but that range was 0.5 to 1.6, and it predicted the changes between one laboratory's films no better than assuming none. In–Zn and In–Ga–Zn oxides read 0.45 to 0.75, and no oxide of Hf or Zr could be checked. Other temperatures are nearly unchecked, and the cold values can be much lower still, as Si₃N₄'s was at 100 K.", "at_300_k_w_per_m_k": 0.655, "along_x_y_and_z_at_300_k_w_per_m_k": [0.656, 0.565, 0.743], "by_temperature_w_per_m_k": {"100 K": 0.332, "150 K": 0.451, "200 K": 0.537, "250 K": 0.603, "300 K": 0.655, "400 K": 0.729, "500 K": 0.778, "600 K": 0.812}}, "dielectric_response": {"method": "Perturbation theory in r²SCAN+rVV10 by our DFT code, on a shifted 2×2×2 mesh, with the ions' part from the harmonic modes at Γ. One soft mode can dominate that part in a cell.", "known_error": "These weren't themselves checked against measurements. In 356 oxide cells both constants were a median 2% above those of a method in VASP, whose static constant erred by about 25% against measured oxides. That one was 1.6 to 1.8 times too high for five of nine films with much La or Zr, and only 0.4 to 0.6 of the four highest measured constants, those of Nb₂O₅, SrTa₂O₆, LaLuO₃ and a bismuth borate.", "electronic_dielectric_constant": 2.32, "static_dielectric_constant": 5.27, "mean_born_charges_e": {"B": 2.29, "La": 3.8, "O": -1.65, "Si": 3.21}}, "run_times": ["r²SCAN+rVV10 relaxation, perturbation theory with a field and Allen–Feldman sums in our DFT code (99 atoms): 430 s on 16 vCPUs (AMD EPYC)."]}